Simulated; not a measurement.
{"material": "amorphous Hf₄₇Zr₄₀Ti₁₃ oxide", "nominal_atomic_percent": {"Hf": 15.67, "O": 66.67, "Ti": 4.33, "Zr": 13.33}, "how_its_cells_were_made": "The learned potential PET-MAD-S 1.6 cooled 6 melts of about 100 atoms (starting temperature 3800 to 4400 K) at 84 to 97 K/ps, with its pressure corrected to DFT's, to 45% of their starting temperature, and then to 300 K in a few ps. VASP, in r²SCAN+rVV10 without spin, then relaxed each glass's atoms and volume at 0 K. Springs kept the hot anions from pairing. So fast a quench leaves more disorder than a real glass has, and the composition may really crystallise or unmix.", "cell": "Number 5 of 6. One cell's values scatter about the glass's.", "atoms_in_the_cell": {"Hf": 15, "O": 66, "Ti": 5, "Zr": 13}, "structure": {"method": "A learned potential's quench, last relaxed in r²SCAN+rVV10 by our DFT code.", "cubic_cell_side_angstrom": 10.466, "positions_angstrom": {"Hf": [[4.53, 1.79, 3.95], [2.79, 10.46, 6.2], [7.29, 9.87, 3.25], [3.65, 2.15, 9.1], [4.81, 4.37, 6.8], [3.21, 8.53, 9.19], [9.78, 8.2, 10.36], [0.08, 5.3, 3.67], [7.23, 5.77, 8.32], [9.68, 6.95, 6.58], [8.86, 3.21, 7.69], [2.6, 3.36, 1.54], [10.1, 1.45, 4.38], [7.67, 6.57, 3.5], [2.42, 7.07, 5.87]], "O": [[6.21, 6.38, 2.09], [5.37, 2.79, 5.68], [3.76, 8.43, 7.16], [5.52, 9.11, 2.07], [4.15, 0.96, 7.5], [8.62, 2.28, 3.23], [0.61, 8.33, 6.11], [1.31, 4.9, 1.99], [5.88, 6.29, 9.83], [5.36, 6.2, 7.36], [7.84, 4.14, 9.3], [3.29, 5.12, 5.61], [5.55, 1.03, 9.77], [8.8, 2.36, 5.79], [4.53, 4.49, 1.22], [2.73, 8.72, 2.01], [8.25, 6.75, 10.09], [5.04, 8.9, 10.1], [10.45, 10.32, 10.23], [6.03, 2.99, 3.09], [9.34, 7.31, 4.54], [6.62, 8.3, 4.4], [9.46, 1.3, 8.46], [0.73, 5.62, 5.66], [1.98, 9.83, 8.01], [0.59, 3.28, 4.16], [7.68, 7.12, 6.81], [4.26, 7.38, 4.98], [10.3, 3.66, 9.79], [9.06, 10.08, 4.2], [8.65, 1.89, 0.4], [2.83, 1.81, 5.21], [7.16, 4.27, 6.81], [3.88, 2.06, 0.67], [6.7, 0.69, 1.57], [3.02, 3.52, 7.5], [9.77, 8.34, 8.28], [6.1, 5.3, 4.41], [7.9, 9.27, 10.14], [1.48, 8.4, 10.27], [2.35, 9.07, 4.71], [1.33, 6.96, 3.61], [7.61, 4.18, 1.45], [7.16, 1.78, 7.89], [3.11, 10.36, 10.3], [7.99, 8.28, 2.14], [0.19, 8.48, 1.83], [3.68, 6.5, 2.67], [4.56, 10.23, 5.14], [9.29, 5.97, 2.2], [1.62, 1.77, 9.03], [3.88, 0.46, 2.59], [9.47, 5.43, 7.9], [1.99, 6.52, 7.83], [3.31, 6.7, 10.31], [0.64, 0.58, 6.02], [5.0, 3.87, 8.83], [3.53, 3.52, 3.33], [2.62, 4.13, 10.02], [0.46, 3.51, 7.22], [8.63, 4.88, 4.4], [1.17, 1.89, 1.2], [6.5, 9.53, 7.28], [0.34, 6.22, 10.32], [6.59, 0.93, 4.53], [0.82, 0.23, 3.18]], "Ti": [[4.87, 5.23, 2.95], [7.48, 2.47, 1.85], [0.17, 1.83, 10.06], [4.76, 0.16, 0.8], [4.41, 5.19, 10.07]], "Zr": [[6.53, 7.86, 0.61], [9.06, 4.98, 0.34], [0.32, 8.79, 3.97], [7.31, 3.41, 4.76], [4.08, 8.73, 3.49], [1.52, 10.18, 1.25], [7.53, 0.72, 9.68], [6.01, 0.82, 6.58], [5.75, 7.95, 6.31], [1.18, 4.89, 8.69], [1.85, 6.92, 1.42], [1.88, 3.62, 5.77], [0.1, 10.12, 7.79]]}}, "density": {"method": "The volume that VASP's r²SCAN+rVV10 gave after the learned potential's quench.", "known_error": "It was 4% from the measured density (root mean square) in 45 oxide glasses and dense films.", "g_per_cm3": 7.47}, "thermal_conductivity": {"method": "Calculated by the harmonic theory of Allen and Feldman, in r²SCAN+rVV10 without spin, by our plane-wave PAW DFT code. That relaxed the cell's atoms again at its volume, to 0.003 eV/Å, and found its force constants by perturbation theory, at 500 eV and Γ. They were interpolated to 4×4×4 wavevectors, with the long-ranged forces of the Born charges. A mode's diffusivity sums its couplings to the others by the heat flux, and we gave that sum's delta function a Gaussian's standard deviation of 1.2 meV, which is four spacings of the lower half of the modes. The modes have Bose–Einstein statistics, and the structure is frozen at every temperature. Anharmonicity, the long free paths of sound waves, any electrons' heat and a film's interfaces are left out.", "known_error": "It usually reads low, and it failed its check on films. For about 55 bulk oxide glasses at room temperature, it gave a median 0.8 of the measured value, and 0.65 to 1.1 for eight in ten. About a quarter of those were measured as diffusivities, which we multiplied by our own heat capacities. For 19 oxide and nitride films the median was 0.8 too, but that range was 0.5 to 1.6, and it predicted the changes between one laboratory's films no better than assuming none. In–Zn and In–Ga–Zn oxides read 0.45 to 0.75, and no oxide of Hf or Zr could be checked. Other temperatures are nearly unchecked, and the cold values can be much lower still, as Si₃N₄'s was at 100 K.", "cautions": ["Some of these results are doubtful; see the notes after them."], "at_300_k_w_per_m_k": 0.993, "along_x_y_and_z_at_300_k_w_per_m_k": [1.01, 1.0, 0.962], "by_temperature_w_per_m_k": {"100 K": 0.444, "150 K": 0.647, "200 K": 0.802, "250 K": 0.914, "300 K": 0.993, "400 K": 1.09, "500 K": 1.15, "600 K": 1.18}, "notes_on_the_results": {"cautions": ["In this cell, the Bragg reflections are near or over our limit for a glass, so there may be some crystalline order."]}}, "dielectric_response": {"method": "Perturbation theory in r²SCAN+rVV10 by our DFT code, on a shifted 2×2×2 mesh, with the ions' part from the harmonic modes at Γ. One soft mode can dominate that part in a cell.", "known_error": "These weren't themselves checked against measurements. In 356 oxide cells both constants were a median 2% above those of a method in VASP, whose static constant erred by about 25% against measured oxides. That one was 1.6 to 1.8 times too high for five of nine films with much La or Zr, and only 0.4 to 0.6 of the four highest measured constants, those of Nb₂O₅, SrTa₂O₆, LaLuO₃ and a bismuth borate.", "electronic_dielectric_constant": 4.93, "static_dielectric_constant": 26.1, "mean_born_charges_e": {"Hf": 5.2, "O": -2.58, "Ti": 4.91, "Zr": 5.19}}, "run_times": ["r²SCAN+rVV10 relaxation, perturbation theory with a field and Allen–Feldman sums in our DFT code (99 atoms): 589 s on 16 vCPUs (AMD EPYC)."]}